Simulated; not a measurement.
{"property": "XPS core-level shifts at a defect", "host": "diamond", "formula": "C", "space_group": "Fd-3m", "defect": "Hg on a site of C", "symbol": "Hg_C(-2)", "charge": -2, "series": ["Core-level shifts of the host's atoms around a guest on a site of C in diamond"], "method": "Every value is calculated by DFT, and not measured, in the plane-wave PAW program VASP 6.6.1. The cell has 216 sites, on a lattice from r²SCAN in our DFT code, with one mean-value k-point, a cutoff of 410 eV and the PAW files C and Hg. The start is the lowest state of this charge in an earlier search of many sites, shapes and spins, in r²SCAN and HSE06. Its relaxation is in the meta-GGA r²SCAN, as a closed shell. That state's bonds, charges and core levels are used to choose at most three atoms, within 5.5 Å of the defect. On that structure, r²SCAN, the screened hybrid HSE06 and the GGA PBEsol give each one's binding energy as the difference of two total energies (ΔSCF), without and with a whole core hole. Its electron leaves the cell, the valence electrons relax, and the atoms and the other core electrons are held. The hole has no spin, and there is no spin–orbit coupling. Such an energy holds a constant of the PAW file, so only its shift is given, from a reference in the same supercell. Our own code aligns each cell with the perfect one by its far atoms' core levels, and takes out the potential of a charged defect's images, as Kumagai and Oba's point charges (Phys. Rev. B 89, 195205) in the crystal's calculated static permittivity. The warm-ups start from neutral atoms' density, which in a charged cell draws a harmless warning from VASP's mixer (BRMIX).", "definitions": "A positive shift is to a higher binding energy. It's that between two peaks of one sample, with one Fermi level, in the limit of few defects. A defect that moves the Fermi level also moves all the peaks together, which isn't counted. A charged defect's own potential is counted, with no screening by free carriers or by a nearby defect of the other sign. The initial-state part is from the Kohn–Sham core level in the ground state, and the screening part is the rest, which is negative where the electrons screen the hole better than at the reference. The final state is the one that an SCF with a closed shell reached, and there are no satellites, widths or intensities. Few atoms lie beside a dilute defect, so a shift doesn't show that its peak could be seen. A small v is a vacancy.", "lab_check": "This method missed its lab check, whose mark was a mean miss of 25%. On 36 shifts of a host's atom with one or two known bonds changed, r²SCAN's mean miss was 0.63 eV, or 56% of the measured shifts' mean size (59% in HSE06 and 52% in PBEsol). Of the 34 that were measured at 0.3 eV or more, it gave 33 the right sign and 1 almost no shift, but it gave the smaller shift of Si–H in silicon the wrong sign. All are lines of O, C, Si, Ge or As, so no metal's line was checked, and none was measured at a lone defect in a bulk crystal. They are of the same bond at a surface, at an interface or in a film, where its strain, screening and charge differ. Our shift was too large in 13 of the 14 where our defect was charged (mostly O–H), and too small in 15 of the 22 where it was neutral. On 6 shifts between two forms of a guest, mostly in heavily doped or implanted samples, r²SCAN's mean miss was 2.55 eV (89%), with every sign right. Most of that miss is from two shifts in SiO₂ between forms of opposite charge, which it made about 2.5 times too large.", "known_error": "In our tests in r²SCAN, a cell about twice as large moved 35 shifts at 16 charged defects by a mean 0.02 eV (1.5% of their mean size) and at most 0.08, and 12 shifts at 6 neutral ones by a mean 0.04 eV (6%) and at most 0.15, at a deep defect in silicon. A cutoff of 600 eV with harder PAW files for the light elements moved 20 shifts by a mean 0.01 eV (0.7%). Like atoms' core levels in the perfect cells differ by up to 0.04 eV, and mostly by under 0.01, so a shift of under 0.1 eV means little. Searching 47 defects again, with three times the random moves, found a state that was over 0.1 eV lower at 5 of their 154 stable charges (3%), all in oxides.", "notes": ["Hg's own line isn't given, as this defect is the reference for Hg's other forms in this crystal.", "With one k-point, atoms that should be alike beside a deep defect in silicon can differ in their places and shifts, and the most shifted of them is the one given. This host has shown the same error."], "lines": [{"line": "C 1s", "atom": "C5", "which": "the C whose bonds the defect changes most, or one of several such, which is on or near a site of its own, 1.9 Å from the nearest part of the defect", "neighbours_in_r²SCAN": "3 C at 1.48 Å and 1 Hg at 1.94 Å", "against": "the line of C in the perfect crystal", "shift_eV": {"r²SCAN": -4.15, "HSE06": -4.27, "PBEsol": -4.01}, "agreement_between_methods": "The three methods agree on the sign. They span 0.26 eV, or 6% of their mean size.", "parts_in_r²SCAN_eV": {"initial_state": -3.93, "screening": -0.22}, "alignment_and_images_included_in_r²SCAN_eV": -1.14, "reference_sites_in_r²SCAN": [{"neighbours": "4 C at 1.54 Å"}]}], "structure_in_r²SCAN": {"shape": "One Hg lies on a 4-fold site of C, with 4 C at 1.93 to 1.94 Å.", "largest_force_eV_per_Å": 0.02, "triplet_above_the_closed_shell_at_this_structure_and_k_point_eV": 2.38, "nearest_and_most_shifted_atoms": {"columns": "atom, x, y and z (Å from the defect's middle), and initial-state shift (eV; C 1s) from its own site in the perfect crystal, or for one of the defect's own atoms from its reference", "rows": ["Hg1 0.000 0.000 0.000 –", "C2 1.117 -1.117 -1.116 -3.85", "C3 -1.119 1.119 -1.115 -3.93", "C4 -1.118 -1.115 1.119 -3.93", "C5 1.116 1.119 1.119 -3.93", "C6 1.831 -0.035 -1.831 -1.62", "C7 0.035 -1.831 -1.831 -1.62", "C8 1.831 -1.831 -0.034 -1.62", "C9 -0.039 1.835 -1.832 -1.63", "C10 -1.835 0.039 -1.832 -1.63", "C11 -1.835 -1.832 0.039 -1.63", "C12 1.832 1.835 0.039 -1.63", "C13 -1.834 1.834 -0.035 -1.64", "C14 -1.834 -0.035 1.834 -1.64", "C15 -0.039 -1.832 1.836 -1.63", "C16 0.035 1.834 1.834 -1.63"]}, "primitive_cell_Å": ["0.0000 1.7799 -1.7799", "-1.7799 -1.7799 0.0000", "0.0000 1.7799 1.7799"], "supercell_matrix": [[-3, 0, 3], [-3, 0, -3], [-3, -6, -3]], "nearest_image_Å": 10.7}, "run_times": ["r²SCAN relaxation in VASP, with core levels and a triplet's single point (216 atoms): 245 s on 16 vCPUs (AMD EPYC).", "r²SCAN relaxation of the perfect cell in VASP, with core levels and Bader charges (216 atoms): 156 s on 16 vCPUs (AMD EPYC).", "r²SCAN single point in VASP, and its Bader charges in critic2 (216 atoms): 141 s on 16 vCPUs (AMD EPYC).", "r²SCAN single points without a core hole and with each, in VASP, from a semilocal warm-up, 2 runs (216 atoms): 182 to 201 s each on 16 vCPUs (AMD EPYC).", "HSE06 single point without a core hole, in VASP, from a semilocal warm-up, 2 runs (216 atoms): 385 to 404 s each on 16 vCPUs (AMD EPYC).", "HSE06 single point with a core hole, in VASP, from a semilocal warm-up, 2 runs (216 atoms): 319 to 447 s each on 16 vCPUs (AMD EPYC).", "PBEsol single points without a core hole and with each, in VASP, from a semilocal warm-up, 2 runs (216 atoms): 123 to 156 s each on 16 vCPUs (AMD EPYC).", "PBEsol single point without a core hole, in VASP, from a semilocal warm-up (216 atoms): 80 s on 16 vCPUs (AMD EPYC)."]}